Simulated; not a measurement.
{"material": "amorphous SiO₂/largely crystalline HfO₂ with an oxide layer of 75% Ta and 25% Be", "family": "dipole layers between amorphous silica and largely crystalline hafnia", "design": {"dopant": "Ta", "codopant": "Be", "share": 25}, "added_cations_1e14_per_cm2": {"Be": 1.81, "Ta": 5.44}, "method": "Learned potentials made this structure. NEP89 quenched the two films, and PET-MAD relaxed them, and then, with every mass set to 25 u, melted the middle of the stack at 5000 K, held it at 3200 K for 4.5 ps, cooled it to 1400 K in 9 ps and then to 100 K, and relaxed it. r²SCAN at 500 eV (PAW, Γ point, dipole correction) then relaxed it for up to 12 steps, towards 0.12 eV/Å. Atoms tagged 0 stayed where the potentials put them, and those tagged 2 moved as one body. The undoped stacks' and crystalline oxides' values were calculated beforehand in the DFT code, with the same PAW files. A threshold shift is the vacuum step of a blank, which is the same stack with a layer of HfO₂, less this stack's.", "check_against_measurements": "This method missed its check: for six elements, differences between mean shifts were 0.32 V off, where 0.25 was allowed and predicting no change gives 0.44. That supports a large change's direction, and not its size. The other quantities are unchecked. No measured shift was compared for Be.", "limits": "There is no silicon channel, gate metal or fixed charge, and the layer was put at the interface by hand. The potentials have no explicit long-range electrostatics. PET-MAD's energies favour large dipoles more than r²SCAN's do, so it probably exaggerates differences between layers. The slab's free faces can set its gap. The melt's height is fixed by an assumed volume for each oxide, which the added thickness mostly repeats.", "note": "This is one small glass. Its step scatters from glass to glass by 0.6 to 1.2 V, depending on the layer, so only the mean of many is a prediction. A state's shares are as the DFT code divides it among the atoms, and another division would give other shares.", "zero_of_the_shifts": "The blank only adds HfO₂ to HfO₂, which should shift nothing, yet its vacuum step lies 0.26 ± 0.05 V from that of the stack with no layer, for an unknown cause. So the zero of these shifts is unsure by about that much, and those from the blank were mostly more negative than the measured ones. This layer's mean shift is negative from the blank and positive from the stack with no layer, so the calculation doesn't show which way it moves a threshold.", "threshold_shift_of_all_cells_V": {"mean": -0.051, "standard_error": 0.069, "cells": 128, "mean_from_the_stack_with_no_layer": 0.214}, "r2SCAN": {"vacuum_step_hafnia_less_silica_eV": -0.257, "slab_gap_eV": 3.334, "highest_filled_state_shares": {"O": 0.96, "Si": 0.0, "Hf": 0.04, "Be": 0.0, "Ta": 0.0}, "lowest_empty_state_shares": {"O": 0.34, "Si": 0.02, "Hf": 0.02, "Be": 0.0, "Ta": 0.62}, "threshold_shift_V": -1.204, "largest_force_left_eV_per_angstrom": 0.11, "dopants": {"Be": {"effective_coordination_number": 3.01, "oxygen_bond_angstrom": 1.58, "share_of_its_oxygens_on_Si": 0.83, "share_of_its_oxygens_on_Hf": 0.0}, "Ta": {"effective_coordination_number": 4.74, "oxygen_bond_angstrom": 1.922, "share_of_its_oxygens_on_Si": 0.41, "share_of_its_oxygens_on_Hf": 0.59}}, "Si_O_Si_bridges": 39, "oxygens_on_one_Si": 18, "O_O_bonds": 0}, "structure_from_the_learned_potentials": {"cell_angstrom": [10.5, 10.5, 29.0], "elements": "O Si O O O O O O O O O O O Si Si Si O O Si Si O O O O Si Si O Si Si O Si O Si O O O O Si O Si Si O O O Si O O O O O Si O O O O O O O Si O Si O Si O O Si Si Si Si O O O Hf O O Hf Hf O O O O O O O O O O O O Hf O O O Hf O Hf O O O O O O Hf O Hf O O Hf Hf Hf O O Hf O O O Hf Hf O O O O Hf O Hf Hf O Hf O Hf O Hf O O Hf Hf O O O Hf O O O Hf Be Ta Be O Ta O O O O Ta O Ta O O O O Ta O O O O O O O Ta", "tags": "0110011100010000110011011111000110010011100000101001011000011110001100111112112222211121222111121121222111221121222211221121212211222112221112121111111111111111111111111", "positions_angstrom": [[9.02, 7.674, 5.914], [8.926, 9.968, 9.499], [5.51, 5.667, 10.053], [6.569, 7.898, 8.523], [5.704, 0.952, 7.565], [0.058, 9.094, 12.804], [10.294, 10.134, 10.352], [2.609, 1.541, 9.752], [7.184, 9.766, 5.976], [5.627, 4.313, 5.348], [6.888, 3.154, 7.232], [2.188, 2.694, 11.898], [9.786, 10.264, 5.873], [10.114, 6.482, 6.252], [3.222, 9.884, 6.194], [6.782, 3.162, 5.604], [8.092, 0.83, 9.385], [5.051, 9.632, 12.999], [4.653, 4.762, 6.613], [9.652, 3.538, 5.888], [6.005, 7.767, 11.232], [5.833, 10.109, 10.177], [3.261, 10.345, 7.746], [5.906, 2.353, 9.641], [4.759, 6.788, 10.949], [2.237, 7.864, 9.599], [1.994, 9.457, 9.513], [10.393, 8.899, 14.381], [9.175, 4.836, 8.51], [6.327, 1.685, 5.113], [5.993, 0.391, 6.041], [6.712, 1.14, 12.248], [0.817, 9.366, 11.38], [0.166, 2.249, 5.747], [3.303, 5.57, 6.189], [8.792, 5.921, 12.2], [5.41, 5.811, 7.579], [2.508, 6.942, 6.606], [1.201, 7.786, 10.881], [2.787, 1.315, 11.371], [6.618, 8.688, 10.05], [2.224, 7.022, 8.198], [3.272, 8.268, 6.113], [9.987, 6.098, 7.844], [8.67, 9.215, 6.404], [1.891, 0.118, 5.572], [8.156, 8.864, 10.431], [4.352, 3.371, 7.45], [5.05, 3.615, 12.886], [10.084, 5.055, 5.441], [0.534, 0.724, 6.276], [9.72, 4.481, 10.006], [1.067, 7.062, 5.894], [0.039, 4.027, 12.469], [6.426, 5.427, 13.742], [8.748, 9.251, 8.026], [8.274, 3.358, 5.032], [9.363, 3.619, 7.471], [5.638, 2.512, 8.038], [1.982, 10.475, 11.831], [5.785, 8.59, 13.906], [7.284, 8.116, 13.509], [9.252, 4.483, 11.566], [4.597, 10.316, 5.473], [0.81, 0.624, 7.905], [6.348, 6.304, 8.779], [1.478, 3.527, 13.054], [2.107, 8.326, 16.43], [2.168, 0.381, 8.795], [7.698, 5.417, 8.774], [8.946, 4.854, 14.734], [3.747, 7.644, 10.073], [9.86, 0.962, 17.751], [8.787, 2.367, 18.722], [9.547, 2.372, 16.243], [1.934, 0.756, 23.535], [2.809, 5.153, 17.427], [8.531, 10.047, 17.753], [3.682, 7.155, 23.967], [3.682, 9.962, 23.908], [7.181, 9.964, 23.915], [7.184, 1.905, 23.966], [3.683, 4.713, 23.913], [6.366, 8.276, 17.914], [7.111, 3.527, 20.284], [1.687, 5.752, 18.991], [8.923, 4.759, 21.959], [3.698, 8.715, 20.322], [8.932, 7.48, 22.151], [8.932, 0.758, 23.538], [5.431, 10.007, 21.954], [5.551, 3.606, 18.178], [9.45, 9.952, 15.192], [5.423, 9.669, 19.782], [1.686, 6.778, 16.737], [1.933, 6.007, 23.54], [0.612, 8.51, 20.113], [4.372, 1.302, 11.64], [8.922, 10.008, 21.953], [7.139, 8.72, 20.353], [7.181, 4.715, 23.921], [5.432, 4.759, 21.958], [5.434, 0.758, 23.539], [6.116, 9.226, 15.444], [5.393, 4.756, 19.732], [6.302, 1.11, 16.866], [3.683, 1.903, 23.965], [0.184, 3.344, 22.439], [4.779, 0.044, 16.438], [2.06, 2.628, 19.78], [1.93, 4.755, 21.957], [9.645, 6.385, 19.741], [3.685, 8.593, 22.436], [1.934, 2.228, 22.148], [5.433, 7.48, 22.154], [1.93, 10.004, 21.952], [8.194, 8.755, 16.204], [5.308, 7.098, 16.51], [0.181, 9.962, 23.905], [0.184, 7.155, 23.965], [3.653, 1.458, 15.56], [6.182, 0.916, 19.82], [0.184, 8.592, 22.435], [0.779, 0.95, 19.19], [7.183, 3.348, 22.442], [2.2, 9.956, 19.695], [7.184, 7.156, 23.968], [3.684, 3.344, 22.439], [0.214, 3.478, 20.282], [8.963, 4.338, 19.784], [0.185, 1.904, 23.964], [8.932, 6.009, 23.542], [5.435, 2.23, 22.153], [1.569, 8.92, 17.872], [7.947, 7.525, 19.074], [5.434, 6.008, 23.543], [8.933, 2.232, 22.151], [0.182, 4.713, 23.91], [7.117, 5.85, 19.428], [6.785, 2.12, 18.505], [3.671, 3.768, 20.262], [1.933, 7.478, 22.15], [2.544, 3.075, 17.782], [7.182, 8.597, 22.439], [6.603, 0.786, 9.489], [4.442, 5.258, 13.789], [5.414, 0.121, 11.885], [9.446, 7.699, 17.585], [0.535, 7.226, 18.724], [4.009, 6.191, 12.201], [1.367, 8.839, 15.096], [1.263, 4.244, 16.124], [3.711, 8.522, 16.312], [2.026, 2.237, 15.972], [9.512, 7.547, 14.76], [9.858, 4.156, 16.165], [7.835, 3.597, 11.649], [4.124, 10.226, 18.236], [3.178, 1.093, 20.165], [4.474, 6.077, 18.199], [6.145, 2.712, 11.656], [7.228, 6.831, 15.906], [1.129, 0.833, 16.601], [4.888, 7.279, 14.373], [2.579, 4.584, 13.643], [1.206, 2.46, 14.267], [9.263, 4.8, 17.757], [4.161, 5.345, 15.75], [8.027, 6.366, 13.891]]}, "structure_after_r2SCAN": {"cell_angstrom": [10.5, 10.5, 29.0], "elements": "O Si O O O O O O O O O O O Si Si Si O O Si Si O O O O Si Si O Si Si O Si O Si O O O O Si O Si Si O O O Si O O O O O Si O O O O O O O Si O Si O Si O O Si Si Si Si O O O Hf O O Hf Hf O O O O O O O O O O O O Hf O O O Hf O Hf O O O O O O Hf O Hf O O Hf Hf Hf O O Hf O O O Hf Hf O O O O Hf O Hf Hf O Hf O Hf O Hf O O Hf Hf O O O Hf O O O Hf Be Ta Be O Ta O O O O Ta O Ta O O O O Ta O O O O O O O Ta", "tags": "0110011100010000110011011111000110010011100000101001011000011110001100111112112222211121222111121121222111221121222211221121212211222112221112121111111111111111111111111", "positions_angstrom": [[9.02, 7.674, 5.914], [8.915, 9.947, 9.514], [5.502, 5.666, 10.046], [6.569, 7.898, 8.523], [5.704, 0.952, 7.565], [0.031, 9.047, 12.858], [10.274, 10.092, 10.383], [2.593, 1.528, 9.766], [7.184, 9.766, 5.976], [5.627, 4.313, 5.348], [6.888, 3.154, 7.232], [2.095, 2.634, 11.906], [9.786, 10.264, 5.873], [10.114, 6.482, 6.252], [3.222, 9.884, 6.194], [6.782, 3.162, 5.604], [8.094, 0.818, 9.407], [4.998, 9.643, 13.025], [4.653, 4.762, 6.613], [9.652, 3.538, 5.888], [5.965, 7.76, 11.236], [5.825, 10.112, 10.194], [3.261, 10.345, 7.746], [5.895, 2.349, 9.645], [4.727, 6.768, 10.949], [2.225, 7.869, 9.601], [1.979, 9.447, 9.476], [10.269, 8.838, 14.433], [9.175, 4.836, 8.51], [6.327, 1.685, 5.113], [5.993, 0.391, 6.041], [6.672, 1.147, 12.266], [0.773, 9.326, 11.437], [0.166, 2.249, 5.747], [3.303, 5.57, 6.189], [8.744, 5.905, 12.19], [5.41, 5.811, 7.579], [2.508, 6.942, 6.606], [1.189, 7.78, 10.882], [2.742, 1.283, 11.387], [6.588, 8.68, 10.062], [2.224, 7.022, 8.198], [3.272, 8.268, 6.113], [9.987, 6.098, 7.844], [8.67, 9.215, 6.404], [1.891, 0.118, 5.572], [8.128, 8.849, 10.434], [4.352, 3.371, 7.45], [4.971, 3.546, 12.96], [10.084, 5.055, 5.441], [0.534, 0.724, 6.276], [9.696, 4.47, 10.007], [1.067, 7.062, 5.894], [-0.035, 3.995, 12.466], [6.3, 5.442, 13.584], [8.748, 9.251, 8.026], [8.274, 3.358, 5.032], [9.363, 3.619, 7.471], [5.638, 2.512, 8.038], [1.962, 10.424, 11.833], [5.698, 8.557, 13.918], [7.204, 8.101, 13.523], [9.197, 4.473, 11.563], [4.597, 10.316, 5.473], [0.81, 0.624, 7.905], [6.348, 6.304, 8.779], [1.385, 3.468, 13.065], [1.967, 8.277, 16.537], [2.168, 0.381, 8.795], [7.698, 5.417, 8.774], [8.768, 4.779, 14.754], [3.734, 7.648, 10.071], [9.586, 0.986, 17.787], [8.405, 2.477, 18.566], [9.749, 2.478, 16.303], [1.548, 0.735, 23.57], [2.678, 5.078, 17.462], [8.344, 10.011, 17.74], [3.297, 7.133, 24.002], [3.297, 9.94, 23.942], [6.796, 9.942, 23.95], [6.799, 1.884, 24.0], [3.298, 4.691, 23.948], [6.449, 8.073, 17.786], [6.75, 3.53, 20.29], [1.51, 5.648, 19.015], [8.538, 4.738, 21.994], [3.314, 8.767, 20.341], [8.546, 7.459, 22.186], [8.547, 0.737, 23.572], [5.046, 9.986, 21.989], [5.065, 3.586, 18.245], [9.26, 9.863, 15.181], [5.058, 9.807, 19.898], [1.539, 6.72, 16.804], [1.548, 5.985, 23.574], [0.194, 8.456, 20.155], [4.329, 1.291, 11.641], [8.536, 9.986, 21.988], [6.648, 8.635, 20.366], [6.795, 4.693, 23.956], [5.046, 4.737, 21.993], [5.049, 0.736, 23.574], [5.982, 9.167, 15.471], [5.101, 4.776, 19.79], [6.146, 1.276, 16.719], [3.297, 1.881, 24.0], [-0.202, 3.322, 22.474], [4.685, 0.108, 16.329], [1.736, 2.622, 19.822], [1.545, 4.733, 21.992], [9.437, 6.296, 19.827], [3.299, 8.571, 22.471], [1.548, 2.207, 22.183], [5.048, 7.458, 22.189], [1.545, 9.982, 21.987], [8.056, 8.611, 16.246], [5.169, 7.072, 16.514], [-0.205, 9.941, 23.94], [-0.202, 7.133, 24.0], [3.349, 1.449, 15.649], [6.116, 0.904, 19.875], [-0.202, 8.57, 22.47], [0.366, 0.936, 19.312], [6.798, 3.327, 22.477], [1.725, 9.915, 19.834], [6.799, 7.135, 24.003], [3.298, 3.322, 22.474], [-0.146, 3.436, 20.319], [8.646, 4.327, 19.776], [-0.201, 1.882, 23.999], [8.546, 5.988, 23.577], [5.05, 2.209, 22.188], [1.425, 8.815, 18.009], [7.766, 7.524, 19.217], [5.048, 5.986, 23.578], [8.548, 2.21, 22.186], [-0.204, 4.692, 23.945], [6.906, 5.82, 19.434], [6.414, 2.152, 18.49], [3.343, 3.742, 20.303], [1.547, 7.456, 22.185], [2.131, 3.029, 17.836], [6.797, 8.576, 22.474], [6.613, 0.802, 9.56], [4.328, 5.232, 13.786], [5.377, 0.129, 11.918], [9.278, 7.616, 17.651], [0.326, 7.107, 18.772], [3.94, 6.134, 12.155], [1.209, 8.802, 15.216], [1.245, 4.307, 16.007], [3.566, 8.472, 16.375], [1.682, 2.146, 16.044], [9.441, 7.443, 14.772], [9.85, 4.286, 16.162], [7.787, 3.577, 11.638], [4.227, 10.285, 18.134], [2.858, 1.022, 20.08], [4.291, 6.114, 18.229], [6.086, 2.718, 11.692], [7.082, 6.726, 15.783], [0.896, 0.672, 16.74], [4.756, 7.262, 14.346], [2.487, 4.552, 13.593], [1.058, 2.406, 14.256], [9.276, 4.851, 17.786], [4.074, 5.312, 15.75], [7.91, 6.32, 13.885]]}, "run_times": ["melt and quench of 2 cells with the learned potential PET-MAD, 64 runs (169 atoms): 2,091 to 5,476 s each on 4 vCPUs (AMD EPYC, Intel Xeon).", "r²SCAN relaxation, 128 runs (169 atoms): 141 to 1,250 s each on 16 vCPUs (AMD EPYC, Intel Xeon).", "HSE06 single point, 4 runs (169 atoms): 439 to 1,078 s each on 16 vCPUs (AMD EPYC, Intel Xeon)."]}